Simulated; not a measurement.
{"formula": "MgHgZn2S4", "space_group": "I-42m", "property": "point defect", "of": {"defect": "Al on Mg's site"}, "method": {"name": "r²SCAN supercell at one k-point, searched from several starting structures in PBEsol, corrected for its size, and set against HSE06's band edges", "program": "VASP 6.6.1, with our DFT code for the band edges and the permittivity, and pydefect 0.10.1 for the correction"}, "notes": ["Charges from +1 to −1 were calculated, in a supercell of 48 atoms whose images lie 10.4 Å apart. There, at one mean-value k-point, away from Γ, VASP relaxed twelve defect structures with PBEsol, and then, with r²SCAN, the best at each charge that the defect held. A relaxation stops, often at its first step in the second functional, once it is predicted to gain under 4 meV more in the first or 8 meV in the second, and that gain is counted. One that runs out of steps may have up to 50 meV left. The size correction (after Kumagai and Oba) uses a static permittivity of 9.9.", "The remaining notes are on the crystal's structure and ground state.", "The gap in r²SCAN is typically 20 to 30% too narrow, by our tests."], "caution": "Some of these results are doubtful; see the notes after them.", "structure": {"cell": {"a": 5.544, "c": 11.337}, "sites": [["Mg", "2a", 0, 0, 0], ["Hg", "2b", 0, 0, 0.5], ["Zn", "4d", 0, 0.5, 0.25], ["S", "8i", 0.2406, 0.2406, 0.1358]], "relaxed_in": "r²SCAN", "starting_structure": "a calculated one from the Alexandria database"}, "values": {"host_band_gap_eV": 2.68, "stable_charges": [1, 0], "transition_levels": [{"charges": "+1/0", "above_valence_band_eV": 2.65, "below_conduction_band_eV": 0.03, "kind": "shallow donor"}], "formation_energy_with_fermi_level_at_valence_band_top_eV": {"+1": -1.49, "0": 1.16, "-1": 4.32}, "formation_energy_with_fermi_level_in_mid_gap_eV": -0.15, "growth_for_these_energies": {"favours_the_defect": "most", "chemical_potentials_from_elements_at_0_K_eV": {"Al": -2.51, "Mg": -2.87}, "in_equilibrium_with": ["the phases into which the crystal would decompose, in its place", "elemental Hg", "solid HgS from the Materials Project", "solid MgS from the Materials Project", "solid ZnS from the Materials Project", "solid ZnAl₂S₄ from the Materials Project"]}}, "ground_state": {"method": "r²SCAN", "program": "our DFT code", "energy_above_hull_meV_per_atom": 31, "magnetic_order": "none"}, "notes_on_the_results": {"notes": ["Aligned by the mean electrostatic potential, HSE06's valence-band top lies 0.42 eV below r²SCAN's, and its conduction-band bottom 0.19 eV above r²SCAN's, whose gap is 2.07 eV with the supercell's settings. These values leave out spin–orbit coupling, which hardly changes the ground state's gap. Unless it is said below, a deep level stays put while those edges move, so its depth changes by that edge's shift.", "The level (+1/0) is shallow: no deeper state of its electron was found by a search that began in PBEsol, and a hydrogen-like model with a calculated band mass of 0.22 free-electron masses binds it by roughly 0.03 eV. No negative state was found to be stable in the gap (though the crossing (+1/−1) lies only 0.23 eV inside the conduction band).", "At a charge of +1, it has 4 S at 2.29 Å, where Mg had 4 S at 2.44 Å.", "At a charge of −1 it or the atoms near it can rearrange, but the best such structure that was found misses being stable by 0.48 eV where it comes nearest: it has 4 S at 2.31 to 2.45 Å and 1 Hg at 2.57 Å, where Mg had 4 S at 2.44 Å, and lies 0.4 Å off the site, and one Hg atom has moved 1.3 Å towards the defect's site.", "These energies put the crystal 31 meV per atom above its competing phases of other formulas, so it is taken as level with them, which narrows the chemical potentials' range or fixes them.", "With the Fermi level less than 1.49 eV above the valence-band top its energy is below zero, so it would form until it had pushed the Fermi level back.", "Only the nearest neighbours are listed, so longer bonds may be left out. HSE06 often makes so wide a gap too narrow, by a few tenths of an eV or, in the widest, by over 2 eV, so levels may lie further from one edge or both than is given, and one just inside the true gap may be missed. The edges' error also passes into the formation energies of charged states, and of those with a shallow or localised carrier."], "on_the_method": {"known_error": "Twenty donors' levels were 0.15 eV from measured ones on average, but the seven deeper than 0.1 eV were 0.4 off and the worst 1.4; formation energies were 0.5 eV off for Schottky and Frenkel pairs, nearly all in halides, and a like calculation of neutral oxygen vacancies was 0.8 eV off."}}, "run_times": {"this_property": ["Our DFT code, r²SCAN single point (8 atoms, 75 k-points): 6 s on 4 vCPUs (AMD EPYC).", "Our DFT code, HSE06 single point (8 atoms, 75 k-points): 24 s on 16 vCPUs (AMD EPYC).", "Our DFT code, r²SCAN single point with band energies (8 atoms, 147 k-points, bands at 4 k-points): 8 s on 4 vCPUs (AMD EPYC).", "Our DFT code, r²SCAN DFPT Γ-point phonons, permittivity and Born charges with their ground state (8 atoms, 5×5×5 k-mesh, further k-points of its own for the field's response): 35 s on 16 vCPUs (AMD EPYC).", "pydefect, finite-size charge corrections, 17 runs: 2 to 3 s each on 4 vCPUs (AMD EPYC), summing to 43 s.", "Its runs, timed or not, include those on the perfect crystal, and any on an element, but not those behind its hull of competing phases."]}}